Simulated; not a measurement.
{"formula": "Ca5Ir", "space_group": "Pnma", "property": "orbital make-up of the electronic states", "method": {"name": "r²SCAN, with Löwdin's projections of the states", "program": "our DFT code", "known_error": "In our tests on 61 crystals, our DFT code and VASP agreed within 0.05 eV on a centre and 1 point on a share nine times in ten, but another choice of orbitals often changes a share by 10 to 60% of itself, and typically moves a centre by 0.1 eV, or by 0.3 for an early metal's d and 0.7 for a metal's p."}, "notes": ["Our DFT code projects the states on free atoms' orbitals, made orthogonal by Löwdin's method, and our own script averages over energy, so counts and shares are approximate.", "A shell's centre is the mean energy of the middle 80% of its filled states, over all its element's atoms, and its marks are the means around their 10% and 90% points. Its count includes its share of the bonds, so a formally empty shell has one too.", "Energies are from the Fermi level, and states are counted down to −12 eV. A shell may have gaps between its marks, so its centre is a mean and needn't be a level. Weight in a distant band can pull a mark far out, and the centre too.", "Densities of states are of both spins, and are converged to about 5%, except beside narrow peaks and in dips. Those at the Fermi level are averaged over about 0.1 eV, so beside a steep edge they take in its tail.", "The rest of the states lies in shells that aren't named, such as most elements' outer s, or in no orbital, as between the atoms. Most metals' empty p shells aren't projected on, so their neighbours' counts and shares take in part of that weight.", "The empty d shell of Ca is projected on for the shares, and not for the counts.", "The d shell of Ca is wide enough to take in part of the neighbours' states, so its weight at the Fermi level can be too high.", "These states are calculated without spin–orbit coupling, which would split Ir 5d."], "structure": {"cell": {"a": 7.621, "b": 15.756, "c": 6.798}, "sites": [["Ca", "4c", 0.091, 0.25, 0.1561], ["Ca", "8d", 0.034, 0.6463, 0.3215], ["Ca", "8d", 0.1943, 0.5667, 0.8586], ["Ir", "4c", 0.2602, 0.25, 0.5341]], "relaxed_in": "r²SCAN", "starting_structure": "a calculated one from the Materials Project"}, "values": {"filled_shells": {"Ir 5d": {"electrons_per_atom": 8.9, "centre_eV": -2.04, "lower_mark_eV": -2.3, "upper_mark_eV": -1.6}}, "states_at_the_fermi_level_per_eV_per_atom": 0.62, "mean_states_per_eV_per_atom_in_ranges_from_the_fermi_level": {"−1.5 to 0 eV": 0.55, "−0.3 to 0 eV": 0.56, "0 to 0.3 eV": 0.78, "0 to 1.5 eV": 1.05}, "shares_at_the_fermi_level_percent": {"Ca 3d": 59, "Ir 5d": 6, "the rest": 35}, "states_at_the_fermi_level_per_eV_per_atom_of_its_element": {"Ca 3d": 0.44, "Ir 5d": 0.21}}, "ground_state": {"method": "r²SCAN", "program": "our DFT code", "energy_above_hull_meV_per_atom": 0, "magnetic_order": "none"}, "notes_on_the_results": {"notes": ["Within 1.5 eV of the Fermi level the density of states, per eV and atom and averaged over about 0.1 eV, is highest (1.34) at +0.95 eV. Within 1.5 eV of the Fermi level it is lowest (0.41) at −1.45 eV."]}, "run_times": {"this_property": ["Our DFT code, r²SCAN single point with density of states, 2 runs (24 atoms, 90 k-points, 450-point k-mesh for the density of states): 84 s to 1.9 min each on 16 vCPUs (AMD EPYC).", "Of these, the runs added for the analysis of the shells (methods run: r²SCAN) used 22 vCPU-minutes.", "Of these, the runs added for the analysis of the Fermi level (methods run: r²SCAN) used 30 vCPU-minutes.", "A calculation may also rest on runs that weren't added for it."]}}